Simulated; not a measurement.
{"formula": "SrZrSi2O7", "space_group": "C2", "property": "electronic permittivity and Born charges", "method": {"name": "HSE06 perturbation theory, with the ions held, on the structure from r²SCAN", "program": "dft", "known_error": "In our tests of HSE06 on 19 crystals without moments, the electronic permittivity was typically 2% from the measured one, and at worst 35% too low."}, "notes": ["The indices and the reflectance, at normal incidence, hold well below the gap and above the vibrations, and the polarisability is by Clausius and Mossotti's relation. A single permittivity is a mean over directions, and the single index and the reflectance follow from the mean electronic permittivity. The principal indices are listed lowest first, and the birefringence is their spread.", "Tensors have x along a and y in the plane of a and b, and a Born tensor is that of the atom at its site's listed position, with a row for each direction of the field. An element's sites are numbered in the structure's order.", "The structure's stability wasn't tested in HSE06.", "The remaining notes are on the crystal's structure and ground state.", "The gap in r²SCAN is typically 20 to 30% too narrow, by our tests."], "caution": "The crystal's structure or ground state is in some doubt; see the notes after the results.", "values": {"electronic_permittivity": 3.07, "refractive_index": 1.75, "principal_refractive_indices": [1.727, 1.756, 1.771], "birefringence": 0.044, "reflectance_below_the_gap": 0.075, "electronic_polarisability_Å3_per_formula_unit": 13.8, "electronic_permittivity_tensor": [[3.12, 0, 0.04], [0, 3.08, 0], [0.04, 0, 2.99]], "born_charges_e": [{"site": "Sr", "mean": 2.5, "tensor": [[2.67, 0, 0.26], [0, 2.64, 0], [0.18, 0, 2.17]]}, {"site": "Zr", "mean": 5.11, "tensor": [[5.38, 0, 0.05], [0, 5.1, 0], [0.2, 0, 4.86]]}, {"site": "Si", "mean": 3.58, "tensor": [[3.58, -0.49, 0.01], [-0.35, 3.45, -0.38], [-0.05, -0.13, 3.7]]}, {"site": "O1", "mean": -1.98, "tensor": [[-3.02, 0, 0.43], [0, -1.43, 0], [0.51, 0, -1.49]]}, {"site": "O2", "mean": -2.1, "tensor": [[-1.7, -0.27, -0.7], [-0.27, -2.06, -0.37], [-0.74, -0.4, -2.53]]}, {"site": "O3", "mean": -2.14, "tensor": [[-1.73, 0.63, -0.35], [0.64, -2.75, 1.07], [-0.38, 0.97, -1.96]]}, {"site": "O4", "mean": -2.15, "tensor": [[-2.67, -0.45, 0.67], [-0.34, -1.8, 0.57], [0.73, 0.63, -1.98]]}]}, "structure": {"cell": {"a": 7.035, "b": 8.757, "c": 4.685, "beta": 100.1}, "sites": [["Sr", "2a", 0, 0, 0], ["Zr", "2a", 0, 0.5996, 0], ["Si", "4c", 0.2095, 0.2761, 0.4257], ["O", "2b", 0, 0.2129, 0.5], ["O", "4c", 0.1364, 0.7808, 0.277], ["O", "4c", 0.1757, 0.4363, 0.2463], ["O", "4c", 0.223, 0.644, 0.7803]], "relaxed_in": "r²SCAN", "starting_structure": "a calculated one from the Alexandria database"}, "ground_state": {"method": "r²SCAN", "program": "dft", "energy_above_hull_meV_per_atom": 30, "magnetic_order": "none"}, "notes_on_the_results": {"notes": ["The remaining notes are on the crystal's structure and ground state.", "Another structure of this formula, a measured one (COD 2009819) in space group P2_1/c, lies 21 meV per atom below the crystal."]}, "run_times": {"this_property": ["HSE06 single point (11 atoms, 24 k-points): 9 s on 16 vCPUs (Intel Xeon).", "HSE06 DFPT permittivity and Born charges with their ground state (11 atoms, 24 k-points, further k-points of its own for the field's response): 49 s on 16 vCPUs (Intel Xeon).", "Together these used 15 vCPU-minutes."]}}